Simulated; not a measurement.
{"formula": "SrCaBi", "space_group": "P4/nmm", "property": "electric field gradients and quadrupole couplings", "method": {"name": "r²SCAN+rVV10", "program": "dft", "known_error": "In our tests on 74 crystals, none a known magnet or with a U, 83 quadrupole couplings lay typically 10% from the measured ones, but small ones can be far off, and in four salts with nearly degenerate d orbitals Fe's Mössbauer splittings were mostly 1.6 to 3 times too large."}, "notes": ["The gradients are for atoms at rest. Vzz is the tensor's principal value of largest size. A coupling is the size of eQVzz/h, for the isotope's tabulated quadrupole moment Q (Stone, IAEA, INDC(NDS)-0833, 2021, and for Bi arXiv:2503.19488). The gradients are calculated with harder PAW data than usual, which can change the gradients at elements other than Bi by about a tenth.", "Spin–orbit coupling is left out, which can move the gradients at and beside Bi. In our tests it moved some heavy elements' by next to nothing, and Bi's in Bi₂Se₃ by over half.", "The gradients are those of the magnetic state, whose order, uneven filling of the orbitals or slight distortion can give a site a gradient or an asymmetry that the structure's symmetry forbids. Where it makes a site's atoms differ, the largest is given. An NQR line leaves out the hyperfine field of that order, which would split it."], "caution": "Some of these results are doubtful; see the notes after them.", "values": {"sites": {"Sr": {"Vzz_1e21_V_per_m2": -1.56, "asymmetry": 0.0, "isotope": "87Sr", "quadrupole_coupling_size_MHz": 11.5, "highest_NQR_line_MHz": 1.91}, "Ca": {"Vzz_1e21_V_per_m2": -1.12, "asymmetry": 0.0, "isotope": "43Ca", "quadrupole_coupling_size_MHz": 1.11, "highest_NQR_line_MHz": 0.237}, "Bi": {"Vzz_1e21_V_per_m2": 9.95, "asymmetry": 0.0, "Vzz_axis": "along c (towards a neighbouring Sr)", "isotope": "209Bi", "quadrupole_coupling_size_MHz": 102, "highest_NQR_line_MHz": 16.9}}}, "structure": {"origin_choice": 2, "cell": {"a": 4.879, "c": 8.927}, "sites": [["Sr", "2c", 0.25, 0.25, 0.3514], ["Ca", "2a", 0.75, 0.25, 0], ["Bi", "2c", 0.25, 0.25, 0.7398]], "relaxed_in": "r²SCAN+rVV10", "starting_structure": "a calculated one from the Alexandria database"}, "ground_state": {"method": "r²SCAN+rVV10", "program": "dft", "energy_above_hull_meV_per_atom": 66, "magnetic_order": "ferromagnetic", "kind_of_order_is_decided_in_this_method": false}, "notes_on_the_results": {"notes": ["By Löwdin's projections, Bi's p orbital along the axis of Vzz holds 1.34 electrons, and the two across it 1.36 each on average. These counts move charge from anions to cations, so they compare only between sites with like neighbours, and to about 0.03 electron. In our tests an imbalance of under 0.2 electron followed the gradient poorly.", "At Sr and Ca, a coarser mesh of k-points may change the gradient by up to a quarter, or by 0.04 × 10²¹ V/m² where it is small.", "The remaining notes are on the crystal's structure and ground state.", "The crystal lies 66 meV per atom above another structure of this formula, one from our own calculations in space group I4/mmm.", "The magnetic order is undecided, since the lowest states are too close to rank with confidence. DFT often gives a metal weak moments that the real one lacks, so this one's may not be real."]}, "run_times": {"this_property": ["r²SCAN+rVV10 single point with electric field gradients, 2 runs (6 atoms, spin-polarised, 800 eV cutoff): 52 s (810 k-points) and 73 s (1,960 k-points) on 16 vCPUs (AMD EPYC).", "r²SCAN+rVV10 single point (6 atoms, 392 k-points, spin-polarised): 48 s on 4 vCPUs (AMD EPYC).", "Together these used 37 vCPU-minutes."]}}